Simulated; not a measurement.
{"material": "amorphous P₁₅Si₅Te₅₀S₃₀", "nominal_atomic_percent": {"P": 15.0, "S": 30.0, "Si": 5.0, "Te": 50.0}, "how_its_cells_were_made": "A learned potential (a NEP) cooled 6 melts of about 100 atoms (starting temperature 1200 K) at 0.7 K/ps, under 0.3 GPa, and another, PET-MAD, annealed them. VASP, in r²SCAN+rVV10 without spin, then relaxed each glass's atoms and volume at 0 K. The melts were cooled under a load, which was chosen to bring six trial glasses near their measured densities. So fast a quench leaves more disorder than a real glass has, and the composition may really crystallise or unmix.", "caution": "Some of these results are doubtful; see the notes after them.", "cell": "Number 3 of 6. One cell's values scatter about the glass's.", "atoms_in_the_cell": {"P": 14, "S": 29, "Si": 5, "Te": 48}, "structure": {"method": "A learned potential's quench, last relaxed in r²SCAN+rVV10 by our DFT code.", "cubic_cell_side_angstrom": 14.428, "positions_angstrom": {"P": [[2.0, 2.82, 7.37], [10.27, 8.08, 4.68], [9.99, 10.2, 5.38], [2.86, 4.09, 0.15], [3.08, 1.76, 2.54], [0.42, 12.89, 11.15], [11.67, 14.01, 12.1], [10.38, 12.25, 7.98], [3.13, 11.09, 7.27], [11.23, 3.27, 13.27], [12.68, 6.06, 5.55], [2.46, 8.95, 7.57], [10.84, 1.7, 11.68], [2.93, 11.51, 9.51]], "S": [[1.83, 12.2, 6.26], [8.25, 4.84, 9.51], [6.42, 1.94, 14.26], [8.73, 1.48, 11.75], [13.14, 13.98, 10.49], [13.95, 4.99, 4.33], [5.94, 6.65, 10.96], [7.96, 4.79, 13.05], [5.02, 10.99, 6.71], [9.9, 7.01, 6.54], [10.17, 12.83, 11.6], [0.88, 12.18, 9.22], [3.86, 3.67, 2.0], [0.38, 9.14, 7.21], [5.59, 3.13, 11.03], [12.45, 14.04, 13.91], [2.83, 9.35, 9.65], [12.42, 7.95, 4.6], [9.86, 2.55, 0.34], [11.36, 2.32, 9.88], [10.79, 10.27, 7.37], [1.83, 13.97, 12.0], [6.43, 6.96, 7.36], [4.59, 5.11, 13.79], [3.13, 2.29, 13.39], [1.09, 2.39, 2.9], [8.55, 8.44, 9.29], [7.91, 9.75, 5.82], [14.38, 11.34, 12.42]], "Si": [[5.05, 3.13, 13.1], [6.95, 4.77, 11.18], [8.21, 8.14, 7.19], [7.26, 6.74, 9.31], [8.22, 2.7, 13.44]], "Te": [[12.07, 3.2, 3.53], [6.06, 14.13, 10.22], [4.69, 8.95, 1.02], [4.25, 13.15, 0.02], [4.73, 7.94, 4.47], [6.75, 11.44, 10.14], [2.12, 1.34, 9.4], [4.54, 4.41, 5.29], [1.89, 5.05, 10.86], [4.9, 11.84, 2.25], [2.12, 13.06, 3.28], [8.32, 3.52, 5.48], [1.55, 13.46, 0.57], [0.03, 0.37, 3.95], [2.23, 6.88, 3.88], [13.03, 10.01, 10.83], [7.66, 1.38, 3.49], [0.19, 7.39, 11.15], [13.24, 11.79, 4.95], [2.23, 7.91, 13.59], [4.35, 1.73, 4.77], [4.18, 14.27, 8.19], [10.41, 2.0, 6.4], [10.77, 10.01, 1.85], [8.34, 0.83, 8.16], [0.0, 6.66, 7.41], [1.38, 9.39, 3.01], [6.54, 6.28, 3.11], [9.88, 4.78, 3.38], [8.21, 11.26, 2.05], [14.04, 3.44, 7.8], [13.94, 5.34, 0.26], [3.44, 4.77, 7.96], [8.85, 13.85, 1.3], [4.56, 9.86, 12.9], [8.2, 12.92, 6.83], [10.26, 0.46, 3.65], [12.45, 6.8, 9.42], [12.37, 12.17, 2.36], [10.58, 7.13, 12.34], [12.26, 13.56, 6.83], [10.64, 9.88, 12.24], [11.41, 6.3, 0.47], [0.13, 8.93, 0.62], [14.17, 3.36, 10.62], [13.41, 2.54, 14.19], [7.19, 11.15, 12.85], [7.47, 8.16, 1.28]]}}, "density": {"method": "The volume that VASP's r²SCAN+rVV10 gave after the learned potential's quench.", "known_error": "It was about 4% under the measured density in 32 chalcogenide glasses and films.", "g_per_cm3": 4.22}, "thermal_conductivity": {"method": "Calculated by the harmonic theory of Allen and Feldman, in r²SCAN+rVV10 without spin, by our plane-wave PAW DFT code. That relaxed the cell's atoms again at its volume, to 0.003 eV/Å, and found its force constants by perturbation theory, at 300 eV and Γ. They were interpolated to 4×4×4 wavevectors, with the long-ranged forces of the Born charges. A mode's diffusivity sums its couplings to the others by the heat flux, and we gave that sum's delta function a Gaussian's standard deviation of 0.45 meV, which is four spacings of the lower half of the modes. The modes have Bose–Einstein statistics, and the structure is frozen at every temperature. Anharmonicity, the long free paths of sound waves, any electrons' heat and a film's interfaces are left out.", "known_error": "It usually reads low, and it failed its check on changes. For about 35 chalcogenide glasses and films at room temperature, it gave a median of about 0.75 of the measured value, and 0.6 to 1.15 for eight in ten. Most bulk selenides read about 0.7, as did Ge₂Sb₂Te₅, the best-measured film, while one laboratory's films and two Te-rich glasses mostly read high. It followed the changes among bulk Ge–Ga–Se glasses, but among like tellurides it did worse than assuming none. Other temperatures are unchecked, and many such glasses soften or crystallise below 600 K.", "cautions": ["Some of these results are doubtful; see the notes after them."], "at_300_k_w_per_m_k": 0.127, "along_x_y_and_z_at_300_k_w_per_m_k": [0.129, 0.136, 0.116], "by_temperature_w_per_m_k": {"100 K": 0.116, "150 K": 0.122, "200 K": 0.125, "250 K": 0.126, "300 K": 0.127, "400 K": 0.128, "500 K": 0.129, "600 K": 0.129}, "notes_on_the_results": {"cautions": ["In this cell, some interpolated modes away from Γ are imaginary, and are left out."]}}, "dielectric_response": {"method": "Perturbation theory in r²SCAN+rVV10 by our DFT code, on one shifted k-point, with the ions' part from the harmonic modes at Γ. One soft mode can dominate that part in a cell.", "known_error": "These weren't checked against measurements, and defect levels in a quenched cell's gap can inflate them. In 99 chalcogenide cells the electronic constant was a median 6% above that of a method in VASP, and the static one 9%. In this cell, the program warned that the k-points may be too few for this response.", "electronic_dielectric_constant": 10.8, "static_dielectric_constant": 23.9, "mean_born_charges_e": {"P": 1.57, "S": -1.6, "Si": 2.71, "Te": 0.23}}, "notes_on_the_results": {"caution": ["Some or all of this glass's cells have partly unmixed, into domains about as wide as a cell. So the values can depend on the cell's size, and needn't be a uniform glass's. "]}, "run_times": ["r²SCAN+rVV10 relaxation, perturbation theory with a field and Allen–Feldman sums in our DFT code (96 atoms): 764 s on 16 vCPUs (AMD EPYC)."]}